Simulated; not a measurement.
{"formula": "CsTmBeSe3", "space_group": "P2_1/m", "property": "relaxed structure and formation energy", "method": {"name": "r²SCAN+rVV10", "program": "our DFT code"}, "notes": ["A learned potential took the relaxation's first steps, and DFT finished it. No distortion of lower symmetry was looked for, except any that an order of spins or orbitals brings, so the crystal may be unstable against one.", "The hull is built from a list of measured and predicted phases of these elements, in the same method. Most of those were relaxed by a learned potential and then loosely by DFT, which in a few left the potential's cell as it was.", "A label such as Se1 counts that element's sites, in the structure's order.", "The formation energy is relative to bcc Cs, hcp Tm (taken without spin, though weak 5d moments would lower that metal by about 25 meV per atom in r²SCAN with 4f frozen), hcp Be and trigonal Se.", "Our list of phases has no other structure of this formula, so none was compared.", "Tm is calculated as trivalent, with its 4f electrons held in the core, so their moment and levels are left out. Its PAW file is pslibrary's, regenerated with an added f projector that was set by agreement with VASP.", "Holding 4f in the core leaves false steps in formation energy from one lanthanide to the next. The energy above the hull mostly cancels these steps. A frozen 4f shell overstates the lanthanides' contraction. In our r²SCAN tests against measured cells, insulators' volumes were typically 2% too large with Pr or Nd and 1 to 2% too small with Dy to Tm, against 0.5% too large with Y, La or Lu. Tm's empty 4f level may really lie below the conduction band, and narrow the gap.", "The gap in r²SCAN+rVV10 is usually too narrow, unless a real 4f level lies inside it."], "values": {"formation_energy_eV_per_atom": -1.641, "energy_above_hull_meV_per_atom": 26, "band_gap_eV": 2.46, "gap_is_direct": true, "least_direct_gap_eV": 2.46, "density_g_per_cm3": 5.27, "volume_Å3_per_atom": 28.77, "magnetic_order_without_4f_moments": "none", "dimensions_of_bonding": 3, "is_polar": false, "nearest_neighbours_Å": {"Be–Se": 2.2, "Tm–Se": 2.77, "Cs–Se": 3.56}, "neighbours": {"Cs": "7 Se at 3.56 to 3.65 Å", "Tm": "6 Se at 2.77 to 2.88 Å [TmSe₆ octahedron, angles 83 to 96°]", "Be": "4 Se (1 at 2.20, 1 at 2.25 and 2 at 2.38 Å) [BeSe₄ tetrahedron, angles 104 to 113°]", "Se1": "1 Be at 2.20 Å, 2 Tm at 2.81 Å and 3 Cs (1 at 3.61 and 2 at 3.65 Å)", "Se2": "3 Tm (1 at 2.77 and 2 at 2.79 Å) and 2 Cs at 3.56 Å", "Se3": "3 Be (1 at 2.25 and 2 at 2.38 Å), 1 Tm at 2.88 Å and 2 Cs at 3.64 Å"}, "shortest_distances_of_other_pairs_Å": {"Be–Be": 2.85, "Tm–Be": 3.36, "Tm–Tm": 3.9, "Cs–Cs": 3.97}, "lowest_mixture_of_other_formulas": [{"formula": "CsTmSe2", "space_group": "R-3m", "share_of_atoms": 0.667, "formation_energy_eV_per_atom": -2.029, "structure_is_by_analogy": true}, {"formula": "BeSe", "space_group": "F-43m", "share_of_atoms": 0.333, "formation_energy_eV_per_atom": -0.943, "structure_is_from": "the Materials Project"}], "energy_above_that_mixture_meV_per_atom": 26}, "structure": {"cell": {"a": 9.733, "b": 3.969, "c": 9.712, "beta": 113.07}, "sites": [["Cs", "2e", 0.2173, 0.25, 0.2471], ["Tm", "2e", 0.6698, 0.25, 0.1406], ["Be", "2e", 0.077, 0.25, 0.608], ["Se", "2e", 0.1223, 0.25, 0.8483], ["Se", "2e", 0.5191, 0.25, 0.8323], ["Se", "2e", 0.8313, 0.25, 0.4607]], "relaxed_in": "r²SCAN+rVV10", "before_relaxation": {"source": "a calculated one from the Alexandria database", "space_group": "P2_1/m", "cell": {"a": 9.884, "b": 4.015, "c": 9.928, "beta": 113.48}, "sites": [["Cs", "2e", 0.2151, 0.25, 0.2434], ["Tm", "2e", 0.6685, 0.25, 0.1425], ["Be", "2e", 0.0778, 0.25, 0.606], ["Se", "2e", 0.1241, 0.25, 0.8433], ["Se", "2e", 0.5217, 0.25, 0.8361], ["Se", "2e", 0.8326, 0.25, 0.4617]]}}, "notes_on_the_results": {"notes": ["Through its 6 Se, Tm shares edges with 4 Tm and 2 Be, and a corner with 1 Be. Through its 4 Se, Be shares edges with 2 Tm and 2 Be, and corners with 1 Tm and 2 Be (Be–Se–Be 113°). That count leaves out Cs.", "No moments survive from a start with parallel spins.", "The band gap is direct, at Γ."], "on_the_method": {"known_error": "On compounds with a large volume per atom in our tests, it missed measured formation enthalpies by 0.06 eV per atom and volumes by 1.7% on average. Its competing phases and elements may have used any of our builds. Put on one zero, their energies agreed within 0.13 meV per atom in nine of ten, but about one magnetic run in fifty ended in another state."}}, "run_times": {"relaxation_and_ground_state": ["The learned potential PET-OMat, first guess at the structure, which DFT may not use (12 atoms): 10 s on 4 vCPUs (AMD EPYC).", "Our DFT code, r²SCAN+rVV10 single point (12 atoms, 32 k-points, spin-polarised): 12 s on 4 vCPUs (AMD EPYC).", "Our DFT code, r²SCAN+rVV10 single point (12 atoms, 120 k-points): 11 s on 16 vCPUs (Intel Xeon).", "Our DFT code, r²SCAN+rVV10 relaxation (12 atoms, 32 k-points, 5 steps): 11 s on 16 vCPUs (Intel Xeon).", "Our DFT code, r²SCAN+rVV10 single point with band energies (12 atoms, 32 k-points, bands at 68 k-points): 7 s on 16 vCPUs (AMD EPYC).", "Our DFT code, r²SCAN+rVV10 single point with band energies (12 atoms, 32 k-points, bands at 20 k-points): 8 s on 4 vCPUs (AMD EPYC).", "Together these used 9.7 vCPU-minutes."]}}